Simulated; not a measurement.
{"material": "V(110) on Y-ended YB₂(11−21) (aluminium diboride structure)", "family": "metal films on ceramics with which they would react", "design": {"metal": "V(110)", "substrate": "YB2(11-21):Y"}, "interface": "V(110) on Y-ended YB₂(11−21) (aluminium diboride structure)", "metal_structure": "bcc", "model": "A clean film on a clean face, at 0 K. It is strained to a common cell with at least six of its atoms to a layer, and never to a smaller one or a multiple of that, even where the two lattices match, so it usually meets the face at many different sites. The work of adhesion is the work to part them, or twice the metal's surface energy if that is less. The contact angle follows from it by the Young–Dupré equation.", "method": "r²SCAN+rVV10 with PAW at 450 eV, in the DFT code. The learned potential PET-MAD searched for the face's reconstruction and the film's placing, and DFT relaxed the lowest that it found, with the ceramic's lower half held and the film's outer layers rigid. There is no dipole correction. Each material's crystal and surface energy, and an insulator's band edges, were calculated once beforehand, and aren't among this design's timed runs.", "check_against_measurements": {"summary": "This method failed its check. On 45 pairs that would react, changes in the work of adhesion were 1.3 J/m² from those of liquid drops, mostly read at second hand, where 0.45 was allowed and predicting none gives 0.94. Under half of the large changes had the right sign. The drops' works were divided by 0.78, for temperature. A real drop lies on the products of its reaction, while this film lies on the unreacted crystal. The angle was not scored, and the height and any barrier are unchecked.", "properties": {}}, "warnings": ["This face's ending names its highest atoms, or an ionic crystal's highest cation, which needn't make up its whole outer plane."], "work_of_adhesion_J_per_m2": 2.86, "work_to_part_J_per_m2": 2.86, "work_to_part_before_sides_relax_J_per_m2": 4.07, "work_to_part_by_PET_MAD_J_per_m2": 2.46, "given_back_as_sides_relax_J_per_m2": {"film": 0.7, "ceramic": 0.51}, "contact_angle_degrees": 91, "metal_surface_energy_J_per_m2": 2.92, "ceramic_surface_energy_mean_of_both_faces_J_per_m2": 2.2, "first_layer_above_highest_ceramic_atom_angstrom": 1.88, "first_layer_to_nearest_ceramic_atom": {"V–Y": {"least_angstrom": 2.51, "mean_angstrom": 2.93, "film_atoms": 8, "film_atoms_near_the_least": 3, "near_means_within_angstrom": 0.35}, "V–B": {"least_angstrom": 2.18, "mean_angstrom": 2.89, "film_atoms": 8, "film_atoms_near_the_least": 4, "near_means_within_angstrom": 0.35}}, "in_the_top_angstrom_of_a_cell_of_the_bare_face": "1 Y and 2 B", "area_angstrom2": 47.9, "film_principal_strains": [0.0045, -0.0488], "angle_as_laid_between_film_shortest_in_plane_bond_and_face_shortest_repeat_degrees": 0.0, "k_mesh": [5, 3, 1], "crystals": ["YB₂ is indexed in P6/mmm, with a = 3.294 Å, c = 3.857 Å, as DFT relaxed it. It started from the Crystallography Open Database's entry 1510853, which PET-MAD relaxed first."], "structure_relaxed_by_PET_MAD": {"cell_angstrom": [[1.863, -4.718, 0.0], [8.282, 4.718, 0.0], [0.0, 0.0, 27.478]], "elements": ["Y", "Y", "B", "B", "B", "B", "Y", "Y", "B", "B", "B", "B", "Y", "Y", "B", "B", "B", "B", "Y", "Y", "B", "B", "B", "B", "Y", "Y", "B", "B", "B", "B", "Y", "Y", "B", "B", "B", "B", "V", "V", "V", "V", "V", "V", "V", "V", "V", "V", "V", "V", "V", "V", "V", "V", "V", "V", "V", "V", "V", "V", "V", "V", "V", "V", "V", "V", "V", "V", "V", "V"], "positions_angstrom": [[6.888, 2.478, 13.446], [4.001, -2.613, 13.417], [8.828, 0.531, 13.583], [3.682, -0.028, 12.756], [4.664, 1.388, 12.653], [1.51, -3.097, 12.808], [6.188, -0.638, 12.185], [1.012, -0.619, 12.226], [6.792, 3.284, 11.055], [3.608, -1.218, 11.285], [5.722, 1.842, 11.2], [2.487, -2.8, 11.314], [8.29, 1.231, 10.602], [3.187, 1.297, 10.511], [5.706, 0.679, 9.758], [2.492, -4.022, 9.802], [7.863, 3.841, 9.801], [4.656, -0.837, 9.806], [7.212, -1.456, 9.006], [2.14, -1.456, 9.006], [6.814, 1.14, 8.278], [3.605, -3.578, 8.278], [7.846, 2.671, 8.316], [4.636, -2.047, 8.316], [9.405, 0.584, 7.358], [4.333, 0.584, 7.358], [6.822, 0.076, 6.926], [1.75, 0.076, 6.926], [6.534, -1.252, 5.886], [1.461, -1.252, 5.886], [7.045, 2.36, 5.53], [3.836, -2.358, 5.53], [8.805, 3.162, 7.083], [5.595, -1.556, 7.083], [7.662, -0.14, 5.5], [2.59, -0.14, 5.5], [3.903, -3.227, 15.887], [4.771, -5.443, 15.284], [6.589, -4.043, 14.902], [8.46, -2.265, 15.964], [10.281, -0.251, 15.391], [5.874, -1.502, 15.503], [9.531, -4.551, 15.39], [11.322, -2.599, 15.186], [2.536, -2.916, 17.693], [3.503, -5.26, 17.644], [5.399, -3.532, 17.658], [7.154, -1.698, 17.761], [9.019, -0.004, 17.658], [6.25, -5.891, 17.636], [8.085, -4.155, 17.669], [10.001, -2.334, 17.672], [3.968, -3.216, 19.874], [4.899, -5.575, 19.874], [6.737, -3.806, 19.874], [8.574, -2.037, 19.874], [10.412, -0.267, 19.874], [5.805, -1.447, 19.874], [9.506, -4.396, 19.874], [11.343, -2.626, 19.874], [2.583, -2.921, 21.978], [3.514, -5.28, 21.978], [5.352, -3.511, 21.978], [7.19, -1.742, 21.978], [9.027, 0.028, 21.978], [6.284, -5.87, 21.978], [8.121, -4.101, 21.978], [9.959, -2.331, 21.978]]}, "structure_relaxed_by_DFT": {"cell_angstrom": [[1.863, -4.718, 0.0], [8.282, 4.718, 0.0], [0.0, 0.0, 27.478]], "elements": ["Y", "Y", "B", "B", "B", "B", "Y", "Y", "B", "B", "B", "B", "Y", "Y", "B", "B", "B", "B", "Y", "Y", "B", "B", "B", "B", "Y", "Y", "B", "B", "B", "B", "Y", "Y", "B", "B", "B", "B", "V", "V", "V", "V", "V", "V", "V", "V", "V", "V", "V", "V", "V", "V", "V", "V", "V", "V", "V", "V", "V", "V", "V", "V", "V", "V", "V", "V", "V", "V", "V", "V"], "positions_angstrom": [[6.874, 2.454, 13.424], [4.019, -2.611, 13.394], [8.834, 0.515, 13.514], [3.69, -0.057, 12.719], [4.686, 1.353, 12.608], [1.533, -3.087, 12.779], [6.195, -0.655, 12.176], [1.011, -0.61, 12.224], [6.804, 3.263, 11.03], [3.621, -1.244, 11.26], [5.735, 1.809, 11.173], [2.507, -2.8, 11.302], [8.311, 1.208, 10.618], [3.181, 1.284, 10.49], [5.713, 0.678, 9.744], [2.49, -4.026, 9.781], [7.878, 3.828, 9.764], [4.665, -0.848, 9.768], [7.212, -1.456, 9.006], [2.14, -1.456, 9.006], [6.814, 1.14, 8.278], [3.605, -3.578, 8.278], [7.846, 2.671, 8.316], [4.636, -2.047, 8.316], [9.405, 0.584, 7.358], [4.333, 0.584, 7.358], [6.822, 0.076, 6.926], [1.75, 0.076, 6.926], [6.534, -1.252, 5.886], [1.461, -1.252, 5.886], [7.045, 2.36, 5.53], [3.836, -2.358, 5.53], [8.805, 3.162, 7.083], [5.595, -1.556, 7.083], [7.662, -0.14, 5.5], [2.59, -0.14, 5.5], [3.897, -3.201, 15.831], [4.737, -5.434, 15.186], [6.564, -3.963, 14.868], [8.469, -2.289, 15.954], [10.284, -0.3, 15.356], [5.837, -1.488, 15.525], [9.566, -4.559, 15.34], [11.323, -2.606, 15.114], [2.556, -2.939, 17.64], [3.504, -5.275, 17.573], [5.387, -3.542, 17.631], [7.152, -1.683, 17.725], [9.04, 0.014, 17.583], [6.24, -5.894, 17.58], [8.065, -4.156, 17.57], [10.017, -2.322, 17.616], [3.973, -3.212, 19.765], [4.905, -5.571, 19.765], [6.743, -3.802, 19.765], [8.58, -2.033, 19.765], [10.418, -0.263, 19.765], [5.811, -1.443, 19.765], [9.512, -4.392, 19.765], [11.349, -2.622, 19.765], [2.589, -2.917, 21.869], [3.52, -5.276, 21.869], [5.358, -3.507, 21.869], [7.196, -1.738, 21.869], [9.033, 0.031, 21.869], [6.29, -5.866, 21.869], [8.127, -4.097, 21.869], [9.965, -2.328, 21.869]]}, "notes_on_the_results": {"warnings": ["By PET-MAD's energies of known phases, these two would react, by 0.34 eV an atom. This is their contact before any new phase has grown."]}, "run_times": ["search of a film's placings with PET-MAD (68 atoms): 49 s on 16 vCPUs (AMD EPYC).", "r²SCAN+rVV10 relaxation of a slab, 5 runs (32 to 68 atoms): 70 to 470 s each on 16 vCPUs (Intel Xeon)."]}